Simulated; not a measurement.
{"formula": "C4H10Cl2NOP", "space_group": "P2_1/c", "property": "Bader charges", "method": {"name": "r²SCAN+rVV10, with Bader's analysis of the density", "program": "our DFT code", "known_error": "In our tests on over 100 crystals, our DFT code's and VASP's mean charges of an element differed by 0.01 e in the median, and by about 0.3 e at most, in perchlorates, where our DFT code's match a calculation with all the electrons."}, "notes": ["Sites are numbered by element in the order of the structure's list, and are given only where an element's atoms differ by 0.05 e or more.", "A Bader charge is not an oxidation state: in a salt it's usually smaller, and in an alloy it also counts how the atoms share the space.", "Our own script averages the atoms' charges, and gives any maximum of the density on a bond between two like atoms of a non-metal or metalloid to those atoms.", "The remaining notes are on the crystal's structure and ground state.", "In a crystal of molecules, the gap in r²SCAN+rVV10 was typically 35 to 45% narrower than by G₀W₀ in our tests."], "values": {"mean_charges_e": {"C": 0.08, "H": 0.07, "P": 3.37, "O": -1.49, "N": -1.65, "Cl": -0.62}, "charges_of_unlike_sites_e": {"C1": -0.03, "C2": -0.02, "C3": 0.39, "C4": -0.03, "H1": 0.02, "H2": 0.03, "H3": 0.01, "H4": 0.01, "H5": 0.01, "H6": 0.03, "H7": 0.02, "H8": 0.04, "H9": 0.03, "H10": 0.52}, "mean_basin_volumes_Å3": {"C": 8.7, "H": 6.7, "P": 4.6, "O": 19.0, "N": 14.1, "Cl": 32.1}}, "structure": {"cell": {"a": 8.177, "b": 10.106, "c": 10.807, "beta": 113.36}, "sites": [["C", "4e", 0.1143, 0.099, 0.1289], ["C", "4e", 0.1263, 0.1923, 0.7568], ["C", "4e", 0.2173, 0.1755, 0.2583], ["C", "4e", 0.2329, 0.0938, 0.3813], ["H", "4e", 0.0212, 0.5801, 0.3796], ["H", "4e", -0.0082, 0.2094, 0.7513], ["H", "4e", 0.1068, 0.1557, 0.0407], ["H", "4e", 0.1169, 0.1332, 0.6695], ["H", "4e", 0.1001, 0.0701, 0.376], ["H", "4e", 0.1777, 0.004, 0.1286], ["H", "4e", 0.2007, 0.1356, 0.848], ["H", "4e", 0.303, 0.0011, 0.3847], ["H", "4e", 0.305, 0.1481, 0.4745], ["H", "4e", 0.4221, 0.1905, 0.7583], ["P", "4e", 0.4528, 0.6116, 0.2415], ["O", "4e", 0.4856, 0.0301, 0.7318], ["N", "4e", 0.3991, 0.2108, 0.2665], ["Cl", "4e", 0.2169, 0.6725, 0.098], ["Cl", "4e", 0.4082, 0.6538, 0.4096]], "relaxed_in": "r²SCAN+rVV10", "starting_structure": "a measured one from the Crystallography Open Database"}, "ground_state": {"method": "r²SCAN+rVV10", "program": "our DFT code", "energy_above_hull_meV_per_atom": 101, "magnetic_order": "none"}, "notes_on_the_results": {"notes": ["The remaining notes are on the crystal's structure and ground state.", "Its volume ends 6% smaller than in the measured structure from which it began. The calculation leaves out thermal and zero-point expansion."]}, "run_times": {"this_property": ["Our DFT code, r²SCAN+rVV10 single point with Bader charges (76 atoms, 48 k-points): 33 s on 16 vCPUs (AMD EPYC)."]}}